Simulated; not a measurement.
{"formula": "Sr3WN4", "space_group": "Pmn2_1", "property": "second-order optical susceptibility", "method": {"name": "r²SCAN perturbation theory to third order, for the electrons at low frequency with the ions held", "program": "The DFT code, with our own scripts for the figures over directions", "known_error": "In our tests on 17 crystals with gaps over 1.5 eV in r²SCAN, a main entry was typically 15% from the one measured with infrared light and at worst 3 times it, in NaNO₂, and small entries were far rougher."}, "notes": ["The response has local fields but no excitons, and keeps r²SCAN's own gap, which is about 2.5 eV on its k-mesh, though a mesh can miss the band edges.", "d is half of χ⁽²⁾, in Voigt's notation with x, y and z along a, b and c. Symmetry, and Kleinman's at low frequency, gives the entries that aren't listed, and all change sign in the inverted crystal.", "A powder's d is Kurtz and Perry's root mean square over orientations, which ignores phase matching. The largest d is a size, without its sign.", "Miller's ratio is the powder's d over the cube of the mean linear susceptibility.", "The values leave out spin–orbit coupling.", "The remaining notes are on the crystal's structure and ground state.", "The gap in r²SCAN is typically 20 to 30% too narrow, by our tests."], "caution": "The crystal's structure or ground state is in some doubt; see the notes after the results.", "values": {"powder_d_pm_per_V": 5.99, "largest_d_with_pump_and_harmonic_polarised_alike_pm_per_V": 10.1, "light_polarised_for_that_d": "along c", "d_pm_per_V": {"d33": -10.1, "d31": 5.9, "d32": 5.62}, "refractive_indices_for_light_polarised": {"along a": 2.153, "along b": 2.134, "along c": 2.158}, "miller_ratio_pm_per_V": 0.127}, "structure": {"cell": {"a": 7.922, "b": 6.885, "c": 5.69}, "sites": [["Sr", "2a", 0, 0.1437, 0], ["Sr", "4b", 0.2433, 0.3255, 0.4989], ["W", "2a", 0, 0.821, 0.4662], ["N", "2a", 0, 0.0878, 0.5459], ["N", "2a", 0, 0.8161, 0.142], ["N", "4b", 0.2023, 0.692, 0.5525]], "relaxed_in": "r²SCAN", "starting_structure": "a calculated one from the Open Quantum Materials Database"}, "ground_state": {"method": "r²SCAN", "program": "dft", "energy_above_hull_meV_per_atom": 49, "magnetic_order": "none"}, "notes_on_the_results": {"notes": ["The remaining notes are on the crystal's structure and ground state.", "The crystal lies 49 meV per atom above another structure of this formula, one built by analogy with a form of Sr₃MoN₄, in space group C2/c."]}, "run_times": {"this_property": ["r²SCAN DFPT Raman tensors and χ⁽²⁾ with their ground state (16 atoms, 48 k-points, further k-points of its own for the field's response): 2.3 min on 16 vCPUs (AMD EPYC)."]}}